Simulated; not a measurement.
{"formula": "Fe2Ni5", "space_group": "C2/c", "property": "magnetic moments under pressure", "method": {"name": "r²SCAN, from cells of slightly less and more volume with the shape and atoms relaxed, at 0 K", "program": "dft", "known_error": "In our tests of r²SCAN on three strongly magnetic metals, the net moment's fall with pressure was within 12% of the measured one in two of them, but three times too small in YFe₂, and in 29 crystals whose d ln m/d ln V was 1 or more, another meta-GGA found no magnetic order in half, and typically differed by a factor of two in the rest."}, "notes": ["The remaining notes are on the crystal's structure and ground state.", "r²SCAN puts the magnetic metals Cr, Fe and Co too low in energy beside many of their compounds, so one that has been made can seem unstable, most of all where that element is among its competing phases.", "r²SCAN can give a metal moments that are too large, or that the real one lacks, and can choose the wrong order."], "structure": {"cell": {"a": 11.104, "b": 4.288, "c": 6.444, "beta": 93.59}, "sites": [["Fe", "8f", 0.0763, 0.1754, 0.1067], ["Ni", "4e", 0, 0.6737, 0.25], ["Ni", "8f", 0.1418, 0.3278, 0.4652], ["Ni", "8f", 0.2137, 0.1703, 0.8203]], "relaxed_in": "r²SCAN", "starting_structure": "a calculated one from the Alexandria database"}, "values": {"log_moment_slope_with_log_volume": 0.62, "hydrostatic_bulk_modulus_GPa": 197}, "ground_state": {"method": "r²SCAN", "program": "dft", "energy_above_hull_meV_per_atom": 74, "magnetic_order": "ferromagnetic"}, "notes_on_the_results": {"notes": ["With 2% less and more volume (steps of 0.02 in ln V), and the shape and atoms relaxed, in the same magnetic order, the pressure changes by +4.12 and −3.78 GPa, which is a bulk modulus of 197 GPa. Each 1% of volume changes a by 0.40%, b by 0.27% and c by 0.33%, and the angles too.", "The integral of the spin density's size, which is 1.60 μB per atom, changes by −1.28% when squeezed and by +1.21% when stretched, so d ln m/d ln V is 0.62. The net moment changes by −0.114 and +0.105 μB per formula unit."]}, "run_times": {"this_property": ["r²SCAN relaxation in a fixed cell, 9 runs (14 atoms, 600 k-points, spin-polarised): from 54 s (3 steps) to 3.1 min (4 steps) on 16 vCPUs, summing to 16 min."]}}